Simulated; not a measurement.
{"material": "amorphous Fe₆₉Co₁₅Ta₁₀Zr₆", "nominal_atomic_percent": {"Co": 15.0, "Fe": 69.0, "Ta": 10.0, "Zr": 6.0}, "how_its_cells_were_made": "The learned potential PET-OMat-S 1.0 cooled 4 melts of about 100 atoms (starting temperature 1600 to 1800 K) at 13 to 120 K/ps, with its pressure corrected to DFT's, to 45% of their starting temperature, and then to 300 K in a few ps. VASP, in r²SCAN at one k-point, with collinear spin from a ferromagnetic start, then relaxed each glass's atoms and volume at 0 K. So fast a quench leaves more disorder than a real glass has, and the composition may really crystallise or unmix.", "cell": "Number 3 of 4. One cell's values scatter about the glass's.", "atoms_in_the_cell": {"Co": 14, "Fe": 67, "Ta": 10, "Zr": 6}, "structure": {"method": "A learned potential's quench, relaxed in r²SCAN by VASP.", "cubic_cell_side_angstrom": 10.808, "positions_angstrom": {"Co": [[5.45, 9.73, 5.63], [2.32, 4.54, 4.06], [8.67, 3.66, 10.57], [5.29, 3.4, 6.62], [1.56, 1.95, 4.86], [4.87, 0.56, 3.77], [0.5, 4.77, 10.41], [1.78, 0.94, 0.27], [2.28, 2.36, 2.5], [7.55, 7.95, 0.03], [0.34, 0.98, 2.82], [8.82, 1.45, 2.79], [4.53, 10.56, 8.1], [7.1, 4.75, 5.78]], "Fe": [[7.91, 8.51, 8.5], [5.82, 9.18, 9.83], [4.68, 6.17, 2.87], [0.84, 9.23, 6.72], [0.57, 10.53, 4.75], [3.36, 6.46, 4.98], [3.05, 6.28, 7.86], [7.46, 6.56, 7.23], [10.31, 1.19, 9.46], [8.29, 1.49, 0.53], [4.37, 5.26, 0.66], [4.9, 4.69, 4.79], [1.56, 8.79, 0.29], [0.28, 8.73, 2.62], [6.49, 1.23, 2.19], [3.65, 10.21, 10.63], [2.54, 6.15, 10.41], [5.4, 1.15, 6.11], [8.76, 6.44, 5.04], [1.87, 8.5, 4.54], [6.11, 7.68, 1.85], [0.02, 5.97, 3.43], [6.95, 5.48, 0.98], [3.99, 7.98, 0.79], [7.43, 0.47, 4.96], [5.26, 9.96, 1.59], [6.97, 5.27, 3.39], [6.01, 0.59, 10.41], [9.85, 1.64, 4.92], [2.87, 4.23, 6.36], [6.93, 10.66, 7.62], [7.71, 9.96, 1.31], [3.79, 2.4, 4.77], [9.18, 10.13, 3.67], [5.13, 5.78, 6.92], [9.29, 5.01, 6.9], [9.56, 4.94, 1.68], [6.69, 9.53, 3.52], [6.62, 2.71, 4.37], [8.27, 10.4, 9.79], [3.72, 1.63, 9.67], [5.75, 8.31, 7.45], [9.89, 3.38, 8.55], [1.01, 4.9, 8.2], [10.21, 8.36, 4.9], [7.03, 4.25, 8.35], [9.35, 10.49, 6.53], [9.0, 4.07, 4.43], [3.19, 1.87, 7.22], [7.93, 1.83, 9.03], [0.19, 3.4, 3.39], [1.55, 4.73, 1.77], [5.68, 2.02, 8.38], [1.48, 2.63, 8.99], [0.5, 1.15, 7.01], [10.26, 9.72, 8.69], [2.8, 3.34, 0.31], [4.17, 1.34, 1.22], [7.87, 8.79, 5.74], [2.98, 0.0, 5.58], [0.21, 3.48, 6.16], [4.26, 8.71, 3.78], [9.72, 7.65, 7.24], [0.27, 6.73, 0.89], [7.77, 3.39, 2.1], [9.78, 8.4, 10.66], [3.5, 8.29, 9.23]], "Ta": [[10.35, 10.55, 0.84], [6.06, 3.15, 10.71], [1.96, 10.56, 8.69], [8.13, 2.43, 6.64], [6.05, 7.21, 4.89], [3.33, 8.47, 6.68], [3.91, 4.1, 8.81], [1.0, 7.54, 8.89], [2.34, 7.07, 2.47], [0.01, 2.68, 0.84]], "Zr": [[2.53, 10.33, 2.52], [0.86, 6.28, 5.92], [8.65, 7.51, 2.55], [9.04, 6.04, 9.6], [5.7, 6.49, 9.54], [4.73, 3.53, 2.51]]}}, "density": {"method": "The volume that VASP's r²SCAN gave after the learned potential's quench.", "known_error": "Against 31 measured amorphous metals it was 3% high on average, and its root-mean-square error in a change was 9%.", "g_per_cm3": 9.11}}